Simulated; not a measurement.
{"fragment": "NiCp(NO)", "formula": "NiC5H5NO", "covered_by": "Si*, 18 in the cell, or 15.6 a nm²", "abbreviations": {"Cp": "cyclopentadienyl, C5H5"}, "face": "NiSi₂(111)", "about": "Part of a network of reactions for the thermal atomic layer deposition of NiSi2 on itself. The slab was cut from the crystal at rev-vdW-DF2's lattice (a = 5.437 Å), and is 10.9 Å thick, with its lowest 50% of atoms held and Si outermost. In rev-vdW-DF2 it had the lowest surface energy of 18 endings of 9 low-index faces that aren't polar, each in its smallest cell, at chemical potentials midway between those of the film's equilibria with its two neighbouring solids. In rev-vdW-DF2's tests of this slab with Cl, CO and an adatom, a finer k-mesh than the energies' moved an energy of adsorption by up to 0.02 eV (2.5%), a wider cell (where the site was the same) by 0.009 eV (1.1%), and more held layers by 0.01 eV (1.2%), where the percentages are of those energies' mean size.", "method": "Plane-wave PAW DFT in our DFT code. rev-vdW-DF2 made the structures and vibrations, from starts that learned potentials proposed, and r²SCAN+rVV10, optB88-vdW and RPBE are single points on those structures. optB88-vdW is close kin to rev-vdW-DF2, so their agreement shows little. RPBE has no dispersion, so it binds large fragments too weakly, to the slab and to each other. A star marks what is adsorbed. Energies are electronic, with no zero-point energy unless they say so. PET-MAD ran with D3 dispersion. The slab is Ni36Si72, with its lowest 54 atoms held, in a cell of 1.15 nm² by 32.5 Å, with a dipole correction. Its k-mesh is 2×2 shifted for structures and 3×3 shifted for energies, which are extrapolated from a Gaussian smearing of 0.2 eV. Each energy had a search for lower electronic states. rev-vdW-DF2's also tested for a magnet, and the other methods have spin only where it found one. In a bond or a structure the slab's atoms are marked (s) and the layer's (l), and z is from the slab's highest atom under the layer alone. Atoms count as bonded within 1.22 times the sum of their covalent radii plus 0.1 Å, and hollows of different stacking aren't told apart. Wavenumbers are with the slab held still, so by the reduced mass the stretch of a bond to one of its atoms is too low, by up to about half where that atom is much the lighter. The layer is held still too, so the stretch of a heavy atom's bond to one of its light atoms can be several times too low. The layer serves as the surface. Its atoms stay near their places in the lowest arrangement found in which all touch the slab, and none of the slab's moves by over about 1.8 Å. Each energy is taken against that layer alone. Whatever the equation names is added to the whole layer. Whether such a layer would form, or last at a process's temperature, isn't tested here.", "the_layer_alone_in_rev-vdW-DF2": {"copies_by_their_bonds": {"Si to 1 Ni and 3 Si": 9, "Si to 1 Si": 9}, "contacts_of_bonding_length_between_copies": {"Si–Si": 27}}, "known_errors": ["Against 9 binding energies of H, O and small molecules on Ru, Rh and Ir, derived from measurements, the mean absolute error was 0.33 eV (29% of the mean size) in rev-vdW-DF2, 0.49 (43%) in r²SCAN+rVV10, 0.33 (29%) in optB88-vdW and 0.29 (25%) in RPBE. In rev-vdW-DF2, all of them were too strong. RPBE's error is mostly that of NH₃ and two alkanes, which it binds too weakly or not at all. In rev-vdW-DF2, 7 differences between them of over 0.2 eV (0.61 on average) were 25% off, and 100% had the right sign. So rev-vdW-DF2 missed our pass mark (0.2 eV and 25%, with differences under 50% off and 85% right in sign). Trends between faces are barely tested. No measured case had a halogen, a precursor or a large ligand, or was on Mo or a compound.", "In all 26 whole reactions that were checked against tabulated enthalpies (of metal halides, carbonyls and RuO₄), all four methods put the way from the gaseous precursor to the film too far uphill, by a mean 1.6 to 1.9 eV a molecule (47% to 57% of the mean size). Their spread doesn't show this error, and how it's shared among the steps is unknown.", "That check is of clean faces. Among spectators only two values were checked, water's binding among O on Ru and CO's barrier to burning among O on Rh (with 0.44 of a layer, against the measured 0.5), and the mean absolute error was 0.18 eV (20% of the mean size) in rev-vdW-DF2, 0.33 (37%) in r²SCAN+rVV10, 0.18 (21%) in optB88-vdW and 0.27 (30%) in RPBE. These are too few for a pass.", "A lower arrangement may exist. A fragment that is no step's reactant has seldom had such a start.", "Of 161 random states and tops on covered faces, a search twice as long from another seed found one lower by over 0.1 eV for 29 (18%), by 1.12 eV at most, and only a higher one for 25. It found one for 1 of the 2 that had none.", "In 14 random cases with no spin in the narrower cells, VASP's r²SCAN+rVV10 gave the saddles' heights over their two ends within 0.008 eV of this program's on average (1.0% of their mean size), and 0.04 eV at worst."], "search": "The learned potential PET-MAD relaxed 112 starts, and then 96 changes to the lowest. The starts brought the free molecule down onto the layer, and as that could bond its centre to the surface, 72 more were docked. Another learned potential relaxed the lowest again, with more starts. DFT relaxed 5 of the proposed structures.", "reaction": "NiCp(NO)(g) → NiCp(NO)*", "its_energy_eV": {"covered": {"rev-vdW-DF2": -1.4, "r²SCAN+rVV10": -1.58, "optB88-vdW": -1.77, "RPBE": -0.05, "range": "1.72 eV, 143% of their mean size (0.37 eV without RPBE)", "signs": "agree"}, "clean": {"rev-vdW-DF2": -1.54, "r²SCAN+rVV10": -1.83, "optB88-vdW": -1.71, "RPBE": -0.19}}, "rise_from_the_clean_face_eV": {"rev-vdW-DF2": 0.14, "r²SCAN+rVV10": 0.26, "optB88-vdW": -0.06, "RPBE": 0.14, "range": "0.32 eV, 213% of their mean size (0.32 eV without RPBE)", "signs": "differ"}, "in_rev-vdW-DF2": {"bonded": "Ni to 1 Si; N to 1 Si; O to 1 Si", "bonded_on_the_clean_face": "Ni to 1 Si; N to 1 Ni and 1 Si; O to 1 Si", "bonds_to_the_slab_Å": {"Ni1–Si(l)": [2.19], "N12–Si(l)": [1.75], "O13–Si(l)": [1.7]}, "own_bonds_Å": {"Ni1–C2": 2.06, "Ni1–C4": 2.12, "C2–C4": 1.45, "Ni1–C6": 2.18, "C4–C6": 1.41, "Ni1–C8": 2.16, "C6–C8": 1.44, "Ni1–C10": 2.15, "C2–C10": 1.43, "C8–C10": 1.42, "Ni1–N12": 1.86, "N12–O13": 1.5}, "bader_charge_e": -1.83, "bader_charges_e": {"Ni1": 0.36, "C2": -0.13, "C4": -0.1, "C6": -0.08, "C8": -0.09, "C10": -0.09, "N12": -0.97, "O13": -1.0}, "work_function_eV": {"the_layer_alone": 4.77, "with_it": 4.39}, "structure_Å": "Ni1 0.00 0.00 4.83; C2 1.69 -0.48 5.92; H3 2.62 -0.84 5.49; C4 0.60 -1.31 6.38; H5 0.55 -2.39 6.31; C6 -0.40 -0.46 6.92; H7 -1.36 -0.76 7.30; C8 0.07 0.89 6.79; H9 -0.49 1.78 7.07; C10 1.37 0.88 6.22; H11 2.00 1.74 6.02; N12 -1.52 0.80 4.11; O13 -2.76 -0.04 4.22; Si(l) 0.52 -1.09 3.00; Si(l) -1.41 1.67 2.60; Si(l) -3.13 -1.02 2.87"}, "doubts": ["Some of these results are doubtful; see the notes after them."], "notes_on_the_results": {"doubts": ["NiCp(NO)* moves distant atoms of the slab or the layer by up to 0.76 Å, so its energy may include a change of the face itself."]}, "run_times": ["a search for a fragment's layers with the learned potential PET-MAD (129 atoms): 3,088 s on 16 vCPUs (AMD EPYC).", "anneals by molecular dynamics, and relaxations with a learned potential, and not DFT (126 atoms): 99 s on one shared H100.", "relaxations with a learned potential, and not DFT, 2 runs (126 to 139 atoms): 1 to 26 s each on one shared H100.", "rev-vdW-DF2 relaxation of a slab in our DFT code, 7 runs (126 to 139 atoms): 89 to 837 s each on 16 vCPUs (AMD EPYC, Intel Xeon).", "rev-vdW-DF2 single point on a slab in our DFT code, with a search for lower electronic states, 4 runs (126 to 139 atoms): 61 to 528 s each on 16 vCPUs (AMD EPYC, Intel Xeon).", "a search for a fragment's poses with the learned potential PET-MAD (139 atoms): 2,566 s on 16 vCPUs (AMD EPYC).", "r²SCAN+rVV10 single point on a slab in our DFT code, with a search for lower electronic states, 2 runs (126 to 139 atoms): 257 to 292 s each on 16 vCPUs (AMD EPYC, Intel Xeon).", "optB88-vdW single point on a slab in our DFT code, with a search for lower electronic states, 2 runs (126 to 139 atoms): 178 to 269 s each on 16 vCPUs (Intel Xeon).", "RPBE single point on a slab in our DFT code, with a search for lower electronic states, 2 runs (126 to 139 atoms): 45 to 137 s each on 16 vCPUs (AMD EPYC, Intel Xeon).", "rev-vdW-DF2 force constants of an adsorbate by finite differences in our DFT code, 3 runs (139 atoms): 552 to 1,455 s each on 16 vCPUs (AMD EPYC, Intel Xeon)."]}